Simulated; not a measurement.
{"formula": "W2O5", "space_group": "Cmmm", "property": "magnetic ground state among collinear orders", "method": {"name": "r²SCAN+U (U = 3 eV on W)", "program": "dft", "known_error": "On oxides and halides with a U in our tests, it told rightly whether a magnet has a net moment or is an antiferromagnet in 158 of 184, missed measured ordered moments by 0.3 μB on average, and gave an order to 10 of 11 that really have none. Its competing phases and elements may have used any of our builds. Put on one zero, their energies agreed within 0.13 meV per atom in nine of ten, but about one magnetic run in fifty ended in another state."}, "notes": ["The moments are spins alone, and a site's is that within a sphere whose radius is about 0.4 of its atom's shortest bond. That holds only a third to three quarters of a 4d or 5d ion's spin.", "A label such as O1 counts that element's sites, in the structure's order.", "The values with spin–orbit coupling rest on a further run, with no atom moved and the spins started along c. All the others leave it out.", "The polarisation is averaged over about 0.1 eV.", "The magnetic orders were compared without spin–orbit coupling, which is strong on W, and can change which is lowest.", "A U can give moments to a compound with one d electron that really has none, as it does the metal SrVO₃, and VO₂, whose ions really pair."], "caution": "Some of these results are doubtful; see the notes after them.", "values": {"magnetic_order": "ferromagnetic", "kind_of_order_is_decided_in_this_method": false, "net_moment_μB_per_formula_unit": 2.0, "magnetisation_T": 0.25, "site_moments_μB": {"W": 0.52, "O1": -0.17, "O3": -0.09}, "spin_polarisation_at_fermi_level_percent": 98, "whole_band_gap_of_the_insulating_spin_eV": 3.0, "with_spin_orbit": {"sizes_of_spin_moments_μB": {"W": 0.49, "O": {"from": 0.0, "to": 0.16}}, "net_spin_moment_μB_per_formula_unit": 1.91}, "without_it_on_the_same_k_points": {"sizes_of_spin_moments_μB": {"W": 0.51, "O": {"from": 0.0, "to": 0.17}}, "net_spin_moment_μB_per_formula_unit": 1.97}, "list_of_orders": [{"order": "parallel spins", "energy_meV_per_magnetic_atom": 0}, {"order": "spins opposed in half of the W–W pairs at 3.22 Å, none at 3.74 Å, none at 3.80 Å and all at 3.91 Å", "energy_meV_per_magnetic_atom": 0.6}, {"order": "spins opposed in all of the W–W pairs at 3.22 Å, none at 3.74 Å, none at 3.80 Å and none at 3.91 Å", "energy_meV_per_magnetic_atom": 8.7}, {"order": "spins opposed in none of the W–W pairs at 3.22 Å, none at 3.74 Å, half at 3.80 Å and none at 3.91 Å", "energy_meV_per_magnetic_atom": 12.0}, {"order": "spins opposed in half of the W–W pairs at 3.22 Å, all at 3.74 Å, all at 3.80 Å and all at 3.91 Å (0.3 μB on W)", "energy_meV_per_magnetic_atom": 191}]}, "structure": {"cell": {"a": 3.909, "b": 12.609, "c": 3.798}, "sites": [["W", "4i", 0, 0.1484, 0], ["O", "2a", 0, 0, 0], ["O", "4i", 0, 0.3167, 0], ["O", "4j", 0, 0.1511, 0.5]], "relaxed_in": "r²SCAN+U (U = 3 eV on W)", "starting_structure": "a calculated one from the Materials Project"}, "ground_state": {"method": "r²SCAN+U", "program": "dft", "energy_above_hull_meV_per_atom": 59}, "notes_on_the_results": {"notes": ["By their coarse meshes of k-points, the list's energies can be several meV off.", "The crystal's relaxation began in space group Pmmn with 14 atoms in the primitive cell, and ended within 0.03 Å of the higher symmetry of space group Cmmm.", "One compound that might be among its lowest competing phases, W₈O₂₁ (from the Materials Project, space group Pbam, with 116 atoms in its primitive cell), went uncalculated, so the energy above the hull may be too low.", "The magnetic order is undecided, since the lowest states are too close to rank with confidence. One of them has opposed spins and no net moment, and the values are for another. The pairs that O bridges at over 140° are W–O–W at 3.74 to 3.91 Å (155 to 180°).", "This is the lowest state found from 16 collinear starts. The list's distances and energies, per W, are from rougher runs with fewer k-points, on the structure relaxed from parallel spins. With the two compared states relaxed and with the full k-points, the best other state lies 0.1 meV per W higher. The list leaves out further states, from +61 up.", "The electrons with a U may settle in several states, and this is the lowest that a search found in this cell.", "It is a half-metal, with its gap in the minority spin.", "A U works against bonds between atoms of Mo or W, and favours moments in their place. In our tests the U stretched the Mo–Mo pairs of four halides 0.6 to 0.7 Å beyond their measured lengths, which r²SCAN alone missed by 0.2 to 0.3. It stretched two other crystals' by 0.2, and left several as they were. In this crystal, atoms of Mo or W have moments, and their polyhedra share edges or faces. Not all such neighbours really bond. But if these do, their moments, their couplings and the gap may be false, and a form with shorter bonds may be more stable. An oxide may also seem much more stable than it is: of 36 with such moments, the U lowered the energy above the hull in 28, and by over 100 meV per atom in 11.", "The crystal comes out as a metal with its U, which suits insulators: a U favours moments, and an order of charges or orbitals that would open a gap can be missed."]}}